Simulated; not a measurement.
{"formula": "TaSe2", "space_group": "R3m", "property": "pair of antisites", "of": {"defect": "Se and Ta on each other's sites", "charge": 0}, "method": {"name": "r²SCAN+rVV10 supercell, relaxed in a fixed cell", "program": "dft", "known_error": "It wasn't checked against measurement; in our tests larger cells changed it by up to 0.52 eV, and may change it by more where the two atoms aren't neighbours or leave their sites."}, "notes": ["An element's sites are numbered in the order in which the structure lists them.", "The values leave out spin–orbit coupling."], "caution": "The crystal's structure or ground state is in some doubt; see the notes after the results.", "values": {"energy_to_exchange_two_nearby_atoms_eV": null}, "structure": {"cell": {"a": 3.469, "c": 38.142}, "sites": [["Ta", "3a", 0, 0, 0], ["Ta", "3a", 0, 0, 0.1662], ["Se", "3a", 0, 0, 0.2903], ["Se", "3a", 0, 0, 0.4561], ["Se", "3a", 0, 0, 0.543], ["Se", "3a", 0, 0, 0.7097]], "relaxed_in": "r²SCAN+rVV10", "starting_structure": "a calculated one from the Materials Project"}, "ground_state": {"method": "r²SCAN+rVV10", "program": "dft", "energy_above_hull_meV_per_atom": 9, "magnetic_order": "ferromagnetic", "kind_of_order_is_decided_in_this_method": false}, "notes_on_the_results": {"notes": ["Its energy isn't settled. It changes the moments of atoms over 5.0 Å away by up to 0.3 μB, so the supercell has left the crystal's magnetic state. A pair that lies 0.79 eV above the cheapest fails a check. In a supercell of 54 atoms that repeats every 10.4 Å, the calculation gave 6.19 eV for the exchange of Se2–Ta1 (5.09 Å). The swap is set against the supercell relaxed without it, which lies 0.18 eV under the undistorted crystal. The cell's net moment changed by −5.49 μB. A lone swap's energy in this crystal may be very different, so nothing here counts as a value. A learned potential (PET-OMat) gave DFT its first guess. Se1–Ta1 (2.59 Å), Se4–Ta1 (2.59 Å), Se3–Ta2 (2.60 Å) and Se2–Ta2 (2.60 Å) don't count, since on relaxing one of the two atoms goes back to its own site. But the exchange of Se1–Ta1 (2.59 Å) then leaves another defect, with an atom of Ta 3.0 Å from the nearest Ta site. That takes only about 2.9 eV, on the relaxation's k-points and with no further check, so the crystal may disorder more easily than its swap suggests.", "The remaining notes are on the crystal's structure and ground state.", "The crystal lies 9 meV per atom above another structure of this formula, a measured one (COD 2310532) in space group P6_3/mmc.", "The magnetic order is undecided, since a rougher run with opposed spins, which are slight within the atomic spheres, ended near or below parallel spins and wasn't followed up. DFT often gives a metal weak moments that the real one lacks, so this one's may not be real.", "The ground state leaves out spin–orbit coupling, which is strong on Ta, and can change or remove the moments, and with them the order and any gap."]}, "run_times": {"this_property": ["The learned potential PET-OMat, relaxations of a supercell with an antisite pair, 2 runs (54 atoms): 49 s (4 defect positions) and 75 s (8 defect positions) on 16 vCPUs (AMD EPYC).", "r²SCAN+rVV10 relaxation in a fixed cell, 23 runs (54 atoms, 18 k-points, spin-polarised): from 3.6 min (5 steps) to 42 min (29 steps) on 16 vCPUs (Intel Xeon), summing to 6.1 h.", "r²SCAN+rVV10 single point, 43 runs: from 59 s (6 atoms, 1,296 k-points, spin-polarised) to 34 min (54 atoms, 144 k-points, spin-polarised) on 16 vCPUs (Intel Xeon), summing to 4.4 h.", "r²SCAN+rVV10 single point (6 atoms, 162 k-points, spin-polarised): 39 s on 4 vCPUs (Intel Xeon).", "Together these used 169 vCPU-hours.", "Its runs, timed or not, include those on the perfect crystal."]}}